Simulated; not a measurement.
{"formula": "Na2Ni2NpS4", "space_group": "C2/m", "property": "effective masses", "method": {"name": "r²SCAN without spin–orbit coupling or phonons, as the bare bands' conductivity masses, averaged over each edge's carriers at 300 K", "program": "The DFT code and BoltzTraP2 26.3.1", "known_error": "We have no test on magnets or on bands as narrow as its electrons', whose masses depend strongly on the functional, and whose real carriers often hop as small polarons."}, "notes": ["A carrier's mass is the harmonic mean over directions.", "The distance to the next band is the least at one k-point, among the states within 0.1 eV of the edge.", "The masses are averaged over magnetic domains.", "The moments are held in their order, which a real crystal may have lost at 300 K. Another order, even of nearly the same energy, can halve or double a heavy mass.", "In reality an actinide's 5f bands are much changed by spin–orbit coupling and by correlation, which are left out, so the figures for any edge that is made of them are only a rough guide.", "The remaining notes are on the crystal's structure and ground state.", "A partly filled 5f shell has several states in r²SCAN, and a calculation can end in one that is up to 0.1 eV per atom above the lowest, with another gap and another ranking of the magnetic orders.", "The ground state's moments on neptunium are the spins alone, without the orbital moments that spin–orbit coupling brings. The real moments on neptunium, and their order, may be quite different, or they may vanish.", "r²SCAN puts the filled 5f levels of neptunium too high and the empty ones too low, so the real gap may be much wider than r²SCAN's.", "r²SCAN can choose the wrong magnetic order, or give one to a crystal that really has none."], "caution": "Some of these results are doubtful; see the notes after them.", "structure": {"cell": {"a": 13.973, "b": 3.784, "c": 7.221, "beta": 113.16}, "sites": [["Na", "4i", 0.1306, 0, 0.5644], ["Ni", "4i", 0.3105, 0, 0.0045], ["Np", "2a", 0, 0, 0], ["S", "4i", 0.209, 0, 0.1938], ["S", "4i", 0.4794, 0, 0.2493]], "relaxed_in": "r²SCAN", "starting_structure": "a calculated one from the Alexandria database"}, "values": {"electron_mass_mₑ": 3.5, "electron_masses_by_direction_mₑ": {"along b": 1.8, "at 5° from the normal to the bc plane": 5.1, "at 5° from c": 9.5}, "electron_density_of_states_mass_mₑ": 3.8, "effective_density_of_conduction_states_at_300_K_per_cm3": 1.9e+20, "distance_to_the_next_conduction_band_of_its_spin_eV": 0.12, "hole_mass_mₑ": 2.7, "hole_masses_by_direction_mₑ": {"at 6° from a": 1.8, "along b": 2.2, "at 6° from the normal to the ab plane": 11}, "hole_density_of_states_mass_mₑ": 4.4, "effective_density_of_valence_states_at_300_K_per_cm3": 2.3e+20, "distance_to_the_next_valence_band_of_its_spin_eV": 0.02}, "ground_state": {"method": "r²SCAN", "program": "dft", "energy_above_hull_meV_per_atom": 69, "magnetic_order": "antiferromagnetic"}, "notes_on_the_results": {"notes": ["The gap of these bands, 0.49 eV, is well under HSE06's, 1.78, so their edges may be other states than the real ones, or have other shapes.", "The real crystal may be a metal, without these band edges.", "The magnetic cell is twice as large as the crystal's primitive cell. That folds the bands, so the next band can be the same one, brought from another wavevector.", "The remaining notes are on the crystal's structure and ground state.", "In its magnetic order, a distortion strains the crystal by up to 1.1% and shifts atoms by up to 0.09 Å, which is averaged out in the structure that is given."]}, "run_times": {"this_property": ["r²SCAN single point with band energies, 6 runs (18 atoms, 320 k-points, spin-polarised): from 3.0 min (bands at 269 k-points) to 9.0 min (bands at 320 k-points) on 16 vCPUs, summing to 31 min.", "BoltzTraP2, band interpolation and Boltzmann transport (18 atoms, 16 bands, 590 irreducible k-points): 15 s on 4 vCPUs (Intel Xeon).", "Together these used 8.3 vCPU-hours."]}}